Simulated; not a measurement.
{"formula": "Pb2CdO2Cl2", "space_group": "C2/m", "property": "Bader charges", "method": {"name": "r²SCAN+rVV10, with Bader's analysis of the density", "program": "our DFT code", "known_error": "In our tests on over 100 crystals, our DFT code's and VASP's mean charges of an element differed by 0.01 e in the median, and by about 0.3 e at most, in perchlorates, where our DFT code's match a calculation with all the electrons."}, "notes": ["A Bader charge is not an oxidation state: in a salt it's usually smaller, and in an alloy it also counts how the atoms share the space.", "Our own script averages the atoms' charges, and gives any maximum of the density on a bond between two like atoms of a non-metal or metalloid to those atoms.", "The values leave out spin–orbit coupling.", "The remaining notes are on the crystal's structure and ground state.", "The gap in r²SCAN+rVV10 is typically 20 to 30% too narrow, by our tests.", "With spin–orbit coupling a gap in r²SCAN+rVV10 is usually too narrow, so it needn't be nearer the real one than the gap without."], "structure": {"cell": {"a": 12.288, "b": 3.807, "c": 7.677, "beta": 123.52}, "sites": [["Pb", "4i", 0.183, 0, 0.7587], ["Cd", "2a", 0, 0, 0], ["O", "4i", 0.1947, 0, 0.0688], ["Cl", "4i", 0.432, 0, 0.7014]], "relaxed_in": "r²SCAN+rVV10", "starting_structure": "a calculated one from the Materials Project"}, "values": {"mean_charges_e": {"Pb": 1.33, "Cd": 1.23, "O": -1.22, "Cl": -0.72}, "mean_basin_volumes_Å3": {"Pb": 24.5, "Cd": 15.2, "O": 13.7, "Cl": 29.0}}, "ground_state": {"method": "r²SCAN+rVV10", "program": "our DFT code", "energy_above_hull_meV_per_atom": 0, "magnetic_order": "none"}, "run_times": {"this_property": ["Our DFT code, r²SCAN+rVV10 single point with Bader charges (7 atoms, 240 k-points): 13 s on 4 vCPUs (AMD EPYC)."]}}